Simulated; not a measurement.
{"film": "fluorosilicate glass (SiOF) with 7% F", "gas": "H₂O", "bond": "Si–O", "reaction": "Si–O + H₂O → Si–OH + H–O", "method": "Plane-wave PAW DFT in VASP 6.6.1, at Γ, in fixed periodic cells with one molecule and no spin. The learned potential PET-MAD, with D3(BJ), proposed paths from each bond's roomiest sides, chose the bonds that DFT repeats, and chose the optimiser's steps. r²SCAN+rVV10 converged every minimum and saddle on its own forces at 400 eV, and relaxed down both sides of each saddle. Vibrations, and the energies that an outcome or a doubt quotes, are also at those settings. The other energies are single points at those structures, at 600 eV and with harder PAW datasets for most non-metals, in r²SCAN+rVV10, r²SCAN, rev-vdW-DF2 and PBE0-D3(BJ), of which the last three may prefer other structures. The top and the products were also tried as a triplet and with opposed spins, in r²SCAN+rVV10.", "cells": "The film is modelled by 5 periodic cells, with no surface, which were chosen from 12 for a low energy and a wide gap. Each was built from chosen groups, with no dangling bond, by Wooten, Winer and Weaire's bond switching on our own rough springs, at a chosen 2.1 g/cm³, so its chemistry is assumed, and a deposited film has more defects. The learned potential PET-MAD-S 1.6 then relaxed each, with or without a brief anneal, and kept whichever of 50 or more local disturbances lowered it, and r²SCAN+rVV10 relaxed it to zero stress. This record uses 3 of them, with their atoms relaxed again in VASP.", "atoms_in_a_cell": {"Si": 36, "F": 8, "O": 68}, "check_against_measurements": "These reactions missed our check against the literature, which is thin, and covers only H₂O and H₂ at Si–O, Ge–O, Si–Si and Si–N. With zero-point energies, r²SCAN+rVV10's lowest energies of reaction were 0.5 to 1.6 eV under four measured enthalpies, in silica, a sodium silicate and amorphous silicon, with one sign right. That mean error of 1.1 eV, or 530% of their size, misses both our first mark of 35% and the looser 0.3 eV that replaced it. Looking afterwards, we found each measured value between our lowest and typical ones, so these quickly made cells' most strained bonds are probably weaker than those that such measurements see. Only two of three measured orders were right, as H₂ came out harder to free from silicon than from its nitride. Two barriers met their mark of 25% on average, which says little: H₂'s release from silicon was 36% too high, and SiO₂'s typical barrier for H₂O matched a value that a model only extrapolates from the growth of cracks.", "known_errors": "In 14 such reactions of small molecules, all four functionals put the top too low against CCSD(T), by 0.16 to 0.23 eV on average (12 to 18%). So their agreement doesn't bound the error, and a rate may be 10³ to 10⁴ times too high at 25 °C, though tunnelling would raise the true one. Their energies of reaction were 0.03 to 0.05 eV off (4 to 8%). At 26 bonds in films, none of them a sulphide or selenide, our second DFT code agreed in r²SCAN+rVV10 to about 0.01 eV (1 to 2%). So did a 2×2×2 mesh, but for In₂O₃ and silicon's Si–Si, where it was 0.05 to 0.08 eV higher (3 to 13%). The search can miss the molecule's lowest pose near a bond, which leaves a barrier too low. The rest is by the learned potential. In a cell twice as wide, tops moved by 0.05 eV on average (3%) and products by 0.08 eV (13%), mostly down. The choice of random bonds leaves a typical value unsure by about 0.2 eV (11% of a top, and 27% of an energy of reaction), and a lowest value depends on these cells' few most strained bonds. In eight cases of silicon's compounds with no metal, a search with twice the effort moved no lowest or median top or energy of reaction by over 0.07 eV (7% of their mean size).", "definitions": "The molecule H–Y splits across one of the film's bonds M–X, to give M–Y and X–H. Here M is Si, X is O, and Y is the molecule's O. Energies over the free gas include the strain of making room in a cell of fixed volume, which a surface would spare, and which can outweigh the bonds' own energies in a dense film or for a large molecule. The molecule reacts alone, inside the film. A second molecule, a surface, a charge or a radical can lower the barrier greatly. Other reactions, as where H goes to an atom that isn't bonded to M, weren't searched, and may be easier or end lower. These products too may lie lower once they have moved further apart. The top is the path's highest saddle, and the barrier counts from the lowest minimum found before it, which is usually the intact molecule near the bond or bound to M. Its way through the film to that minimum isn't included, and may be the slower step. The potential also proposed other forms of the molecule and of the products near the path's two ends, and the ways between those and the path weren't followed. The energy of reaction is that of the products' lowest form found. Where the film relaxed lower once the gas was taken away, energies count from that. Rates are for one bond, by harmonic transition-state theory, with no tunnelling or back reaction. Only the molecule, M, X and X's own H vibrate, none more softly than 60 cm⁻¹. A prefactor goes with the barrier as given, and so holds the zero-point term. The rate at 1 bar is the rate once there times the chance that a molecule is there, in equilibrium with an ideal gas, and free energies have each gas at 1 bar. The film needn't last at these temperatures.", "search": "The cells have 408 such bonds. The potential searched 24 at random, and 24 more whose tops or products were their cell's lowest in a quicker look at the rest. At the random ones it found a saddle at 23 and products that didn't last at 1. Those counts aren't DFT's.", "summary_eV": {"the lowest top over the free gas": {"r²SCAN+rVV10": 0.47, "r²SCAN": 0.65, "rev-vdW-DF2": 0.4, "PBE0-D3(BJ)": 0.55}, "the barrier at the bond with the lowest top": {"r²SCAN+rVV10": 0.89, "r²SCAN": 0.87, "rev-vdW-DF2": 0.69, "PBE0-D3(BJ)": 0.87}, "the lowest energy of reaction": {"r²SCAN+rVV10": -0.46, "r²SCAN": -0.28, "rev-vdW-DF2": -0.42, "PBE0-D3(BJ)": -0.37}, "a typical top over the free gas": {"r²SCAN+rVV10": 1.28, "r²SCAN": 1.49, "rev-vdW-DF2": 1.33, "PBE0-D3(BJ)": 1.42, "note": "It's over 3 bonds."}, "a typical barrier": {"r²SCAN+rVV10": 1.52, "r²SCAN": 1.54, "rev-vdW-DF2": 1.46, "PBE0-D3(BJ)": 1.56, "note": "It's over 3 bonds."}, "a typical energy of reaction": {"r²SCAN+rVV10": 0.28, "r²SCAN": 0.5, "rev-vdW-DF2": 0.39, "PBE0-D3(BJ)": 0.41, "note": "It's over 3 bonds."}}, "methods_agree_on": {"the sign of the lowest energy of reaction": true, "the sign of a typical energy of reaction": true, "the order of the bonds' tops": true, "the order of their energies of reaction": false}, "bonds": [{"cell": 1, "atoms_M_and_X": [15, 82], "chosen_for": "being typical", "outcome": "The path has one saddle.", "over_the_free_gas_and_the_bare_film_eV": {"before the top": {"r²SCAN+rVV10": -0.5, "r²SCAN": -0.3, "rev-vdW-DF2": -0.41, "PBE0-D3(BJ)": -0.38}, "top": {"r²SCAN+rVV10": 1.28, "r²SCAN": 1.48, "rev-vdW-DF2": 1.31, "PBE0-D3(BJ)": 1.39}, "products": {"r²SCAN+rVV10": 0.29, "r²SCAN": 0.49, "rev-vdW-DF2": 0.31, "PBE0-D3(BJ)": 0.4}}, "barrier_eV": {"r²SCAN+rVV10": 1.78, "r²SCAN": 1.78, "rev-vdW-DF2": 1.73, "PBE0-D3(BJ)": 1.77}, "r²SCAN+rVV10": {"zero-point_energies_to_add_eV": {"before the top": 0.08, "top": 0.02, "products": 0.11}, "top's_imaginary_wavenumber_with_the_rest_of_the_film_held_per_cm": 337, "bare_film": {"M's_neighbours_Å": "O 1.60, O 1.61, O 1.61, O 1.62", "X's_neighbours_Å": "Si 1.62, Si 1.62", "angles_at_X_from_M_degrees": [150], "distances_Å": {"M–X": 1.62}, "Bader_charges": {"M": 3.28, "X": -1.64}, "gap_at_Γ_eV": {"r²SCAN+rVV10": 6.45, "PBE0-D3(BJ)": 8.47}}, "before the top": {"distances_Å": {"M–X": 1.62, "M–Y": 3.7, "Y–H": 0.97, "X–H": 3.88}, "Bader_charges": {"M": 3.28, "X": -1.64, "Y": -1.25, "H": 0.61}, "Y's_neighbours_Å": "H 0.97, H 0.97", "gap_at_Γ_eV": {"r²SCAN+rVV10": 5.54, "PBE0-D3(BJ)": 7.64}}, "top": {"distances_Å": {"M–X": 1.95, "M–Y": 1.79, "Y–H": 1.35, "X–H": 1.09}, "Bader_charges": {"M": 3.27, "X": -1.53, "Y": -1.4, "H": 0.66}, "gap_at_Γ_eV": {"r²SCAN+rVV10": 6.0, "PBE0-D3(BJ)": 8.03}}, "products": {"distances_Å": {"M–X": 3.3, "M–Y": 1.64, "Y–H": 1.64, "X–H": 0.98}, "Bader_charges": {"M": 3.27, "X": -1.49, "Y": -1.46, "H": 0.68}, "Y's_neighbours_Å": "H 0.97, Si 1.64", "gap_at_Γ_eV": {"r²SCAN+rVV10": 6.03, "PBE0-D3(BJ)": 8.1}}, "atoms_about_M_at_the_top_Å": "Si(M) 0.00 0.00 0.00; O -0.65 -1.34 -0.62; O -0.69 1.40 -0.51; O -0.73 -0.08 1.49; O(Y) 1.33 0.09 -1.20; O(X) 1.70 0.04 0.96; H(H) 2.02 0.25 -0.06; H 1.24 0.69 -1.96; Si 2.74 -1.00 1.72; O 1.21 3.01 -1.39; O 1.77 -2.72 -1.39; O 1.93 -1.85 2.81; O 3.36 -1.94 0.57; O 3.94 -0.16 2.39", "rates": {"25 °C": {"log10_prefactor_per_s": 12.7, "log10_rate_once_there_per_s": -17.3, "log10_rate_at_1_bar_per_s": -17.4, "its_range_over_the_methods": [-20.2, -17.4], "free_energy_of_reaction_eV": 0.85}, "400 °C": {"log10_prefactor_per_s": 11.8, "log10_rate_once_there_per_s": -1.5, "log10_rate_at_1_bar_per_s": -4.9, "its_range_over_the_methods": [-6.4, -4.9], "free_energy_of_reaction_eV": 1.45}, "900 °C": {"log10_prefactor_per_s": 11.5, "log10_rate_once_there_per_s": 3.9, "log10_rate_at_1_bar_per_s": -0.6, "its_range_over_the_methods": [-1.5, -0.6], "free_energy_of_reaction_eV": 2.22}}}}, {"cell": 1, "atoms_M_and_X": [28, 49], "chosen_for": "being typical", "outcome": "The path has one saddle.", "over_the_free_gas_and_the_bare_film_eV": {"before the top": {"r²SCAN+rVV10": 0.25, "r²SCAN": 0.45, "rev-vdW-DF2": 0.42, "PBE0-D3(BJ)": 0.37}, "top": {"r²SCAN+rVV10": 1.31, "r²SCAN": 1.53, "rev-vdW-DF2": 1.4, "PBE0-D3(BJ)": 1.47}, "products": {"r²SCAN+rVV10": 0.24, "r²SCAN": 0.45, "rev-vdW-DF2": 0.42, "PBE0-D3(BJ)": 0.37}}, "barrier_eV": {"r²SCAN+rVV10": 1.07, "r²SCAN": 1.08, "rev-vdW-DF2": 0.98, "PBE0-D3(BJ)": 1.1}, "r²SCAN+rVV10": {"zero-point_energies_to_add_eV": {"before the top": 0.14, "top": 0.01, "products": 0.12}, "top's_imaginary_wavenumber_with_the_rest_of_the_film_held_per_cm": 739, "bare_film": {"M's_neighbours_Å": "O 1.61, O 1.61, O 1.61, O 1.63", "X's_neighbours_Å": "Si 1.63, Si 1.63", "angles_at_X_from_M_degrees": [130], "distances_Å": {"M–X": 1.63}, "Bader_charges": {"M": 3.27, "X": -1.63}, "gap_at_Γ_eV": {"r²SCAN+rVV10": 6.45, "PBE0-D3(BJ)": 8.47}}, "before the top": {"distances_Å": {"M–X": 1.64, "M–Y": 3.51, "Y–H": 0.97, "X–H": 1.88}, "Bader_charges": {"M": 3.27, "X": -1.63, "Y": -1.3, "H": 0.63}, "Y's_neighbours_Å": "H 0.97, H 0.97", "gap_at_Γ_eV": {"r²SCAN+rVV10": 6.12, "PBE0-D3(BJ)": 8.2}}, "top": {"distances_Å": {"M–X": 1.92, "M–Y": 1.8, "Y–H": 1.17, "X–H": 1.23}, "Bader_charges": {"M": 3.26, "X": -1.53, "Y": -1.42, "H": 0.64}, "gap_at_Γ_eV": {"r²SCAN+rVV10": 6.34, "PBE0-D3(BJ)": 8.37}}, "products": {"distances_Å": {"M–X": 2.89, "M–Y": 1.62, "Y–H": 2.56, "X–H": 0.97}, "Bader_charges": {"M": 3.26, "X": -1.46, "Y": -1.48, "H": 0.65}, "Y's_neighbours_Å": "H 0.97, Si 1.62", "gap_at_Γ_eV": {"r²SCAN+rVV10": 6.03, "PBE0-D3(BJ)": 8.09}}, "atoms_about_M_at_the_top_Å": "Si(M) 0.00 0.00 0.00; O 0.42 0.69 -1.40; O 0.70 0.78 1.27; O 0.93 -1.39 0.12; O(Y) -1.43 -0.97 -0.50; O(X) -1.59 1.03 0.34; H(H) -2.02 -0.02 -0.14; H -1.52 -1.88 -0.17; Si 0.76 -2.84 -0.53; Si -2.29 1.16 1.80; O -2.23 -0.30 2.53; O -1.78 0.61 -2.90; O -0.71 -3.38 -0.06; O -1.48 2.24 2.63; Si -3.27 0.07 -2.75; O -3.32 -1.52 -2.45; O -3.86 1.50 1.57; O -4.06 0.87 -1.56", "rates": {"25 °C": {"log10_prefactor_per_s": 14.7, "log10_rate_once_there_per_s": -3.4, "log10_rate_at_1_bar_per_s": -17.4, "its_range_over_the_methods": [-21.1, -17.4], "free_energy_of_reaction_eV": 0.81}, "400 °C": {"log10_prefactor_per_s": 13.6, "log10_rate_once_there_per_s": 5.6, "log10_rate_at_1_bar_per_s": -5.3, "its_range_over_the_methods": [-6.9, -5.3], "free_energy_of_reaction_eV": 1.43}, "900 °C": {"log10_prefactor_per_s": 13.2, "log10_rate_once_there_per_s": 8.6, "log10_rate_at_1_bar_per_s": -0.9, "its_range_over_the_methods": [-1.9, -0.9], "free_energy_of_reaction_eV": 2.21}}}}, {"cell": 2, "atoms_M_and_X": [30, 93], "chosen_for": "being typical", "outcome": "The path has one saddle. The products' lowest form is 0.12 eV under the path's own end.", "over_the_free_gas_and_the_bare_film_eV": {"before the top": {"r²SCAN+rVV10": -0.48, "r²SCAN": -0.3, "rev-vdW-DF2": -0.39, "PBE0-D3(BJ)": -0.39}, "top": {"r²SCAN+rVV10": 1.25, "r²SCAN": 1.47, "rev-vdW-DF2": 1.29, "PBE0-D3(BJ)": 1.4}, "products": {"r²SCAN+rVV10": 0.32, "r²SCAN": 0.55, "rev-vdW-DF2": 0.43, "PBE0-D3(BJ)": 0.46}}, "barrier_eV": {"r²SCAN+rVV10": 1.73, "r²SCAN": 1.76, "rev-vdW-DF2": 1.68, "PBE0-D3(BJ)": 1.79}, "r²SCAN+rVV10": {"zero-point_energies_to_add_eV": {"before the top": 0.06, "top": -0.01, "products": 0.1}, "top's_imaginary_wavenumber_with_the_rest_of_the_film_held_per_cm": 795, "bare_film": {"M's_neighbours_Å": "O 1.61, O 1.62, O 1.62, O 1.63", "X's_neighbours_Å": "Si 1.62, Si 1.62", "angles_at_X_from_M_degrees": [135], "distances_Å": {"M–X": 1.62}, "Bader_charges": {"M": 3.26, "X": -1.63}, "gap_at_Γ_eV": {"r²SCAN+rVV10": 6.42, "PBE0-D3(BJ)": 8.45}}, "before the top": {"distances_Å": {"M–X": 1.62, "M–Y": 3.71, "Y–H": 0.97, "X–H": 3.68}, "Bader_charges": {"M": 3.27, "X": -1.63, "Y": -1.25, "H": 0.62}, "Y's_neighbours_Å": "H 0.97, H 0.97", "gap_at_Γ_eV": {"r²SCAN+rVV10": 5.94, "PBE0-D3(BJ)": 8.05}}, "top": {"distances_Å": {"M–X": 1.93, "M–Y": 1.77, "Y–H": 1.17, "X–H": 1.25}, "Bader_charges": {"M": 3.27, "X": -1.54, "Y": -1.37, "H": 0.65}, "gap_at_Γ_eV": {"r²SCAN+rVV10": 6.14, "PBE0-D3(BJ)": 8.16}}, "products": {"distances_Å": {"M–X": 3.0, "M–Y": 1.61, "Y–H": 2.76, "X–H": 0.97}, "Bader_charges": {"M": 3.26, "X": -1.51, "Y": -1.46, "H": 0.68}, "Y's_neighbours_Å": "H 0.96, Si 1.61", "gap_at_Γ_eV": {"r²SCAN+rVV10": 6.37, "PBE0-D3(BJ)": 8.38}}, "atoms_about_M_at_the_top_Å": "Si(M) 0.00 0.00 0.00; O -1.45 -0.40 -0.64; O 1.40 -0.40 -0.78; O 0.03 1.61 -0.38; O(Y) -0.08 0.34 1.74; O(X) -0.07 -1.68 0.93; H(H) -0.23 -0.81 1.82; H -0.70 0.98 2.11; Si 1.19 -2.65 1.24; O 2.38 -1.71 1.75; O 1.57 -3.50 -0.09; O -2.02 -0.06 3.95; O 0.82 -3.65 2.44; O -1.08 -2.55 3.92", "rates": {"25 °C": {"log10_prefactor_per_s": 13.0, "log10_rate_once_there_per_s": -16.2, "log10_rate_at_1_bar_per_s": -16.3, "its_range_over_the_methods": [-19.3, -16.3], "free_energy_of_reaction_eV": 0.86}, "400 °C": {"log10_prefactor_per_s": 12.0, "log10_rate_once_there_per_s": -0.9, "log10_rate_at_1_bar_per_s": -4.1, "its_range_over_the_methods": [-5.7, -4.1], "free_energy_of_reaction_eV": 1.46}, "900 °C": {"log10_prefactor_per_s": 11.7, "log10_rate_once_there_per_s": 4.3, "log10_rate_at_1_bar_per_s": 0.1, "its_range_over_the_methods": [-0.9, 0.1], "free_energy_of_reaction_eV": 2.2}}}}, {"cell": 3, "atoms_M_and_X": [15, 84], "chosen_for": "a low top", "outcome": "The path has one saddle.", "over_the_free_gas_and_the_bare_film_eV": {"before the top": {"r²SCAN+rVV10": -0.43, "r²SCAN": -0.25, "rev-vdW-DF2": -0.33, "PBE0-D3(BJ)": -0.33}, "top": {"r²SCAN+rVV10": 0.59, "r²SCAN": 0.79, "rev-vdW-DF2": 0.66, "PBE0-D3(BJ)": 0.75}, "products": {"r²SCAN+rVV10": -0.4, "r²SCAN": -0.19, "rev-vdW-DF2": -0.27, "PBE0-D3(BJ)": -0.21}}, "barrier_eV": {"r²SCAN+rVV10": 1.01, "r²SCAN": 1.03, "rev-vdW-DF2": 0.99, "PBE0-D3(BJ)": 1.08}, "r²SCAN+rVV10": {"zero-point_energies_to_add_eV": {"before the top": 0.07, "top": 0.0, "products": 0.09}, "top's_imaginary_wavenumber_with_the_rest_of_the_film_held_per_cm": 829, "bare_film": {"M's_neighbours_Å": "F 1.59, O 1.60, O 1.60, O 1.62", "X's_neighbours_Å": "Si 1.61, Si 1.62", "angles_at_X_from_M_degrees": [135], "distances_Å": {"M–X": 1.62}, "Bader_charges": {"M": 3.28, "X": -1.63}, "gap_at_Γ_eV": {"r²SCAN+rVV10": 6.39, "PBE0-D3(BJ)": 8.41}}, "before the top": {"distances_Å": {"M–X": 1.62, "M–Y": 3.32, "Y–H": 0.97, "X–H": 3.12}, "Bader_charges": {"M": 3.28, "X": -1.63, "Y": -1.24, "H": 0.63}, "Y's_neighbours_Å": "H 0.97, H 0.97", "gap_at_Γ_eV": {"r²SCAN+rVV10": 5.43, "PBE0-D3(BJ)": 7.55}}, "top": {"distances_Å": {"M–X": 2.02, "M–Y": 1.72, "Y–H": 1.16, "X–H": 1.26}, "Bader_charges": {"M": 3.27, "X": -1.55, "Y": -1.44, "H": 0.67}, "gap_at_Γ_eV": {"r²SCAN+rVV10": 6.32, "PBE0-D3(BJ)": 8.35}}, "products": {"distances_Å": {"M–X": 2.85, "M–Y": 1.6, "Y–H": 3.5, "X–H": 0.97}, "Bader_charges": {"M": 3.27, "X": -1.46, "Y": -1.48, "H": 0.66}, "Y's_neighbours_Å": "H 0.96, Si 1.60", "gap_at_Γ_eV": {"r²SCAN+rVV10": 6.36, "PBE0-D3(BJ)": 8.38}}, "atoms_about_M_at_the_top_Å": "Si(M) 0.00 0.00 0.00; O 1.17 -0.96 0.54; F 0.05 1.54 0.48; O -1.30 -0.43 0.91; O(Y) -0.57 -0.61 -1.50; O(X) 1.21 0.65 -1.48; H(H) 0.27 0.00 -2.02; H -1.49 -0.68 -1.82; Si 2.64 -1.36 0.04; Si 1.76 2.16 -1.58; F 2.48 2.58 -0.22; O 3.63 -0.09 -0.08; O -1.45 1.85 -2.92; O 0.56 3.22 -1.84; F -2.81 -0.97 -2.72; O 2.85 2.30 -2.75; O -0.82 0.08 -4.77", "rates": {"25 °C": {"log10_prefactor_per_s": 12.5, "log10_rate_once_there_per_s": -4.6, "log10_rate_at_1_bar_per_s": -5.1, "its_range_over_the_methods": [-8.3, -5.1], "free_energy_of_reaction_eV": 0.13}, "400 °C": {"log10_prefactor_per_s": 11.6, "log10_rate_once_there_per_s": 4.0, "log10_rate_at_1_bar_per_s": 0.4, "its_range_over_the_methods": [-1.1, 0.4], "free_energy_of_reaction_eV": 0.72}, "900 °C": {"log10_prefactor_per_s": 11.2, "log10_rate_once_there_per_s": 6.9, "log10_rate_at_1_bar_per_s": 2.4, "its_range_over_the_methods": [1.5, 2.4], "free_energy_of_reaction_eV": 1.44}}}}, {"cell": 3, "atoms_M_and_X": [36, 62], "chosen_for": "a low top and low products", "outcome": "The path has one saddle.", "over_the_free_gas_and_the_bare_film_eV": {"before the top": {"r²SCAN+rVV10": -0.42, "r²SCAN": -0.22, "rev-vdW-DF2": -0.28, "PBE0-D3(BJ)": -0.32}, "top": {"r²SCAN+rVV10": 0.47, "r²SCAN": 0.65, "rev-vdW-DF2": 0.4, "PBE0-D3(BJ)": 0.55}, "products": {"r²SCAN+rVV10": -0.46, "r²SCAN": -0.28, "rev-vdW-DF2": -0.42, "PBE0-D3(BJ)": -0.37}}, "barrier_eV": {"r²SCAN+rVV10": 0.89, "r²SCAN": 0.87, "rev-vdW-DF2": 0.69, "PBE0-D3(BJ)": 0.87}, "r²SCAN+rVV10": {"zero-point_energies_to_add_eV": {"before the top": 0.09, "top": 0.01, "products": 0.11}, "top's_imaginary_wavenumber_with_the_rest_of_the_film_held_per_cm": 657, "bare_film": {"M's_neighbours_Å": "O 1.62, O 1.63, O 1.63, O 1.63", "X's_neighbours_Å": "Si 1.63, Si 1.64", "angles_at_X_from_M_degrees": [123], "distances_Å": {"M–X": 1.63}, "Bader_charges": {"M": 3.26, "X": -1.63}, "gap_at_Γ_eV": {"r²SCAN+rVV10": 6.39, "PBE0-D3(BJ)": 8.41}}, "before the top": {"distances_Å": {"M–X": 1.62, "M–Y": 3.15, "Y–H": 0.97, "X–H": 3.42}, "Bader_charges": {"M": 3.26, "X": -1.63, "Y": -1.3, "H": 0.65}, "Y's_neighbours_Å": "H 0.97, H 0.97", "gap_at_Γ_eV": {"r²SCAN+rVV10": 5.67, "PBE0-D3(BJ)": 7.77}}, "top": {"distances_Å": {"M–X": 2.06, "M–Y": 1.76, "Y–H": 1.12, "X–H": 1.31}, "Bader_charges": {"M": 3.26, "X": -1.56, "Y": -1.4, "H": 0.67}, "gap_at_Γ_eV": {"r²SCAN+rVV10": 6.3, "PBE0-D3(BJ)": 8.32}}, "products": {"distances_Å": {"M–X": 3.16, "M–Y": 1.64, "Y–H": 1.7, "X–H": 0.98}, "Bader_charges": {"M": 3.26, "X": -1.5, "Y": -1.46, "H": 0.68}, "Y's_neighbours_Å": "H 0.97, Si 1.64", "gap_at_Γ_eV": {"r²SCAN+rVV10": 6.21, "PBE0-D3(BJ)": 8.26}}, "atoms_about_M_at_the_top_Å": "Si(M) 0.00 0.00 0.00; O -0.04 1.30 -0.99; O 0.81 -1.26 -0.66; O 1.09 0.39 1.19; O(Y) -1.29 0.00 1.19; O(X) -1.71 -0.82 -0.81; H(H) -1.93 -0.55 0.46; H -1.16 -0.30 2.11; Si 0.53 -2.57 -1.55; O -0.56 -2.79 1.70; Si -2.61 -0.41 -2.08; O -1.97 0.92 -2.74; O -1.18 -1.42 3.81; O -2.63 -1.56 -3.21; O -4.15 -0.15 -1.68", "rates": {"25 °C": {"log10_prefactor_per_s": 13.5, "log10_rate_once_there_per_s": -1.5, "log10_rate_at_1_bar_per_s": -3.0, "its_range_over_the_methods": [-6.0, -1.8], "free_energy_of_reaction_eV": 0.1}, "400 °C": {"log10_prefactor_per_s": 12.5, "log10_rate_once_there_per_s": 5.9, "log10_rate_at_1_bar_per_s": 1.3, "its_range_over_the_methods": [-0.1, 1.8], "free_energy_of_reaction_eV": 0.71}, "900 °C": {"log10_prefactor_per_s": 12.2, "log10_rate_once_there_per_s": 8.4, "log10_rate_at_1_bar_per_s": 2.9, "its_range_over_the_methods": [2.1, 3.2], "free_energy_of_reaction_eV": 1.49}}}}], "run_times": ["r²SCAN+rVV10 relaxation of the film alone, in VASP, 3 runs (112 atoms): 302 to 528 s each on 16 vCPUs (AMD EPYC).", "a search for the reaction's paths with the learned potential PET-MAD and D3(BJ), 3 runs (115 atoms): 2,842 to 6,859 s each on 8 vCPUs (AMD EPYC, Intel Xeon).", "r²SCAN+rVV10 search for the saddle and its two sides, in VASP, with the learned potential PET-MAD choosing the steps, 5 runs (115 atoms): 1,864 to 3,554 s each on 16 vCPUs (AMD EPYC, Intel Xeon).", "r²SCAN+rVV10 relaxation of the products, in VASP, with the learned potential PET-MAD choosing the steps, 5 runs (115 atoms): 250 to 321 s each on 16 vCPUs (AMD EPYC, Intel Xeon).", "single points in r²SCAN+rVV10, then rev-vdW-DF2, then r²SCAN, then PBE0-D3(BJ), in VASP, 19 runs (3 to 115 atoms): 158 to 2,261 s each on 16 vCPUs (AMD EPYC, Intel Xeon).", "r²SCAN+rVV10 vibrations of the reacting atoms, by finite differences, in VASP, 20 runs (112 to 115 atoms): 620 to 2,589 s each on 16 vCPUs (AMD EPYC, Intel Xeon).", "r²SCAN+rVV10 single points with no spin, opposed spins and as a triplet, in VASP, 10 runs (115 atoms): 568 to 1,284 s each on 16 vCPUs (AMD EPYC, Intel Xeon).", "r²SCAN+rVV10 relaxation of the film once the gas is taken out, in VASP, with the learned potential PET-MAD choosing the steps, 5 runs (112 atoms): 243 to 511 s each on 16 vCPUs (AMD EPYC, Intel Xeon).", "r²SCAN+rVV10 relaxation and vibrations of the free gas, in VASP (3 atoms): 507 s on 16 vCPUs (Intel Xeon)."]}